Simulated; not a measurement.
{"material": "Cd(0001) on Al₂O₃(01−12) (corundum structure)", "family": "metal films on oxides and halides", "design": {"metal": "Cd(0001)", "substrate": "Al2O3(01-12)"}, "interface": "Cd(0001) on Al₂O₃(01−12) (corundum structure)", "metal_structure": "hcp", "model": "A clean film on a clean face, at 0 K. It is strained to a common cell with at least six of its atoms to a layer, and never to a smaller one or a multiple of that, even where the two lattices match, so it usually meets the face at many different sites. The work of adhesion is the work to part them, or twice the metal's surface energy if that is less. The contact angle follows from it by the Young–Dupré equation.", "method": "r²SCAN+rVV10 with PAW at 450 eV, in the DFT code. The learned potential PET-MAD searched for the face's reconstruction and the film's placing, and DFT relaxed the lowest that it found, with the ceramic's lower half held and the film's outer layers rigid. There is no dipole correction. Each material's crystal and surface energy, and an insulator's band edges, were calculated once beforehand, and aren't among this design's timed runs.", "check_against_measurements": {"summary": "The work of adhesion was compared with published wetting, mostly read at second hand (Harding 1970, Ogino 1973, Li 1992, Gladkikh 2015, and others). Nearly all is of liquid drops, whose works were divided by 0.78, the median ratio of the liquids' measured tensions to the calculated surface energies. On 46 pairs, changes were 0.73 J/m² off, against 0.84 for predicting none, but changes of substrate alone were no better than predicting none, and Fe, Co and Ni on silica came out about 1 J/m² too low. So the least change is supported only for a change of metal. A single contact angle, fitted to all pairs, does better, at 0.60. Pairs that reacted in the laboratory were left out, though some are allowed here, such as Ti on MgO. The angle was not scored, and the height and the barrier are unchecked. Three pairs that were found later, on Y₂O₃ and BaTiO₃, were missed by 0.4 to 0.6 J/m², and leave those figures nearly as they are. Only 16 of the listed crystals were compared, so the rest are unchecked, as are films of Sb, Bi and compounds.", "properties": {"work of adhesion": {"bar": "missed, with an error in a change of 0.73 J/m² where at most 0.45 was allowed, and 73% of signs right where 80% were needed", "least_change_taken_as_resolved": "0.8 J/m²"}}, "failed": {"a work of adhesion's change between two substrates": "an error in a change of 0.68 J/m², against a bar of 0.45 and 0.60 for predicting no change"}}, "work_of_adhesion_J_per_m2": 0.67, "work_to_part_J_per_m2": 0.67, "work_to_part_before_sides_relax_J_per_m2": 0.79, "work_to_part_by_PET_MAD_J_per_m2": 0.27, "given_back_as_sides_relax_J_per_m2": {"film": 0.07, "ceramic": 0.05}, "contact_angle_degrees": 63, "metal_surface_energy_J_per_m2": 0.46, "ceramic_surface_energy_mean_of_both_faces_J_per_m2": 2.17, "first_layer_above_highest_ceramic_atom_angstrom": 2.67, "first_layer_to_nearest_ceramic_atom": {"Cd–O": {"least_angstrom": 2.46, "mean_angstrom": 2.97, "film_atoms": 10, "film_atoms_near_the_least": 4, "near_means_within_angstrom": 0.35}, "Cd–Al": {"least_angstrom": 3.26, "mean_angstrom": 3.36, "film_atoms": 10, "film_atoms_near_the_least": 10, "near_means_within_angstrom": 0.35}}, "in_the_top_angstrom_of_a_cell_of_the_bare_face": "4 O and 2 Al", "area_angstrom2": 73.0, "film_principal_strains": [-0.0042, -0.0396], "angle_as_laid_between_film_shortest_in_plane_bond_and_face_shortest_repeat_degrees": 0.0, "k_mesh": [5, 2, 1], "electron_barrier_with_HSE06_edges_eV": 3.55, "ceramic_HSE06_gap_on_its_mesh_eV": 8.16, "barrier_range_over_the_middle_atoms_eV": 0.18, "barrier_definition": "The bulk's HSE06 conduction edge, lined up on the electrostatic potential at the slab's middle atoms, less the slab's r²SCAN+rVV10 Fermi level. The range is the span of those atoms' line-ups. That span is between single sites of a thin, relaxed slab, and isn't the mean's error. In 173 test designs the innermost atoms alone moved the mean by at most about 0.25 eV.", "bulk_HSE06_and_r2SCAN_edges_seconds_on_16_CPUs": 27, "structure_relaxed_by_PET_MAD": {"cell_angstrom": [[0.0, 5.12, 0.0], [-14.256, 0.0, 0.0], [0.0, 0.0, 31.625]], "elements": ["O", "O", "O", "O", "O", "O", "Al", "Al", "Al", "Al", "Al", "Al", "O", "O", "O", "O", "O", "O", "Al", "Al", "Al", "Al", "Al", "Al", "O", "O", "O", "O", "O", "O", "O", "O", "O", "O", "O", "O", "Al", "Al", "Al", "Al", "Al", "Al", "O", "O", "O", "O", "O", "O", "Al", "Al", "Al", "Al", "Al", "Al", "O", "O", "O", "O", "O", "O", "O", "O", "O", "O", "O", "O", "Al", "Al", "Al", "Al", "Al", "Al", "O", "O", "O", "O", "O", "O", "Al", "Al", "Al", "Al", "Al", "Al", "O", "O", "O", "O", "O", "O", "Cd", "Cd", "Cd", "Cd", "Cd", "Cd", "Cd", "Cd", "Cd", "Cd", "Cd", "Cd", "Cd", "Cd", "Cd", "Cd", "Cd", "Cd", "Cd", "Cd", "Cd", "Cd", "Cd", "Cd", "Cd", "Cd", "Cd", "Cd", "Cd", "Cd", "Cd", "Cd", "Cd", "Cd", "Cd", "Cd", "Cd", "Cd", "Cd", "Cd"], "positions_angstrom": [[-7.894, 4.013, 5.5], [-3.142, 4.013, 5.5], [-12.646, 4.013, 5.5], [-8.739, 1.453, 5.5], [-3.987, 1.453, 5.5], [-13.491, 1.453, 5.5], [-7.263, 0.559, 5.905], [-2.511, 0.559, 5.905], [-12.015, 0.559, 5.905], [-9.37, 3.12, 5.905], [-4.618, 3.12, 5.905], [-14.122, 3.12, 5.905], [-5.682, 4.595, 6.42], [-0.93, 4.595, 6.42], [-10.434, 4.595, 6.42], [-6.199, 2.035, 6.42], [-1.447, 2.035, 6.42], [-10.951, 2.035, 6.42], [-7.113, 3.477, 7.186], [-2.361, 3.477, 7.186], [-11.865, 3.477, 7.186], [-9.52, 0.916, 7.186], [-4.768, 0.916, 7.186], [-0.016, 0.916, 7.186], [-7.862, 0.176, 7.635], [-3.11, 0.176, 7.635], [-12.614, 0.176, 7.635], [-8.772, 2.736, 7.635], [-4.019, 2.736, 7.635], [-13.524, 2.736, 7.635], [-5.49, 1.002, 8.912], [-0.738, 1.002, 8.912], [-10.242, 1.002, 8.912], [-6.391, 3.562, 8.912], [-1.639, 3.562, 8.912], [-11.143, 3.562, 8.912], [-9.502, 2.791, 9.304], [-4.75, 2.791, 9.304], [-14.254, 2.791, 9.304], [-7.13, 0.23, 9.304], [-2.378, 0.23, 9.304], [-11.882, 0.23, 9.304], [-8.048, 1.672, 9.998], [-3.296, 1.672, 9.998], [-12.8, 1.672, 9.998], [-8.584, 4.233, 9.998], [-3.832, 4.233, 9.998], [-13.336, 4.233, 9.998], [-9.501, 0.557, 10.686], [-4.75, 0.557, 10.684], [-14.257, 0.557, 10.685], [-7.128, 3.117, 10.685], [-2.379, 3.118, 10.683], [-11.884, 3.118, 10.686], [-5.492, 2.348, 11.089], [-0.735, 2.348, 11.085], [-10.244, 2.347, 11.095], [-6.393, 4.907, 11.086], [-1.636, 4.908, 11.088], [-11.141, 4.906, 11.095], [-7.861, 3.181, 12.381], [-3.101, 3.178, 12.369], [-12.61, 3.179, 12.384], [-8.776, 0.619, 12.385], [-4.028, 0.617, 12.369], [-13.525, 0.621, 12.38], [-7.108, 4.994, 12.794], [-2.377, 4.994, 12.797], [-11.874, 4.997, 12.801], [-9.515, 2.436, 12.802], [-4.751, 2.433, 12.798], [-0.022, 2.433, 12.794], [-5.685, 3.869, 13.576], [-0.93, 3.865, 13.576], [-10.438, 3.866, 13.596], [-6.199, 1.304, 13.578], [-1.444, 1.309, 13.574], [-10.947, 1.306, 13.595], [-7.216, 2.784, 14.108], [-2.493, 2.794, 14.12], [-11.992, 2.787, 14.114], [-9.396, 0.225, 14.114], [-4.634, 0.234, 14.118], [-14.169, 0.223, 14.111], [-7.893, 4.46, 14.52], [-3.144, 4.462, 14.5], [-12.66, 4.46, 14.523], [-8.726, 1.9, 14.524], [-3.984, 1.901, 14.499], [-13.494, 1.9, 14.518], [-1.43, 4.667, 17.412], [-0.015, 7.239, 17.003], [-4.342, 4.665, 17.584], [-2.876, 7.224, 17.546], [-7.19, 4.682, 17.008], [-5.79, 7.228, 17.459], [-9.99, 4.663, 17.765], [-8.679, 7.234, 17.084], [-12.79, 4.666, 17.112], [-11.473, 7.22, 17.773], [-2.875, 5.576, 20.378], [-1.456, 8.14, 20.428], [-5.74, 5.582, 20.449], [-4.318, 8.136, 20.398], [-8.571, 5.601, 20.37], [-7.165, 8.151, 20.295], [-11.448, 5.594, 20.51], [-10.004, 8.154, 20.506], [-0.03, 5.588, 20.296], [-12.881, 8.161, 20.376], [-1.458, 4.781, 23.339], [-0.032, 7.341, 23.339], [-4.309, 4.781, 23.339], [-2.884, 7.341, 23.339], [-7.16, 4.781, 23.339], [-5.735, 7.341, 23.339], [-10.012, 4.781, 23.339], [-8.586, 7.341, 23.339], [-12.863, 4.781, 23.339], [-11.437, 7.341, 23.339], [-2.884, 5.634, 26.125], [-1.458, 8.194, 26.125], [-5.735, 5.634, 26.125], [-4.309, 8.194, 26.125], [-8.586, 5.634, 26.125], [-7.16, 8.194, 26.125], [-11.437, 5.634, 26.125], [-10.012, 8.194, 26.125], [-0.032, 5.634, 26.125], [-12.863, 8.194, 26.125]]}, "structure_relaxed_by_DFT": {"cell_angstrom": [[0.0, 5.12, 0.0], [-14.256, 0.0, 0.0], [0.0, 0.0, 31.625]], "elements": ["O", "O", "O", "O", "O", "O", "Al", "Al", "Al", "Al", "Al", "Al", "O", "O", "O", "O", "O", "O", "Al", "Al", "Al", "Al", "Al", "Al", "O", "O", "O", "O", "O", "O", "O", "O", "O", "O", "O", "O", "Al", "Al", "Al", "Al", "Al", "Al", "O", "O", "O", "O", "O", "O", "Al", "Al", "Al", "Al", "Al", "Al", "O", "O", "O", "O", "O", "O", "O", "O", "O", "O", "O", "O", "Al", "Al", "Al", "Al", "Al", "Al", "O", "O", "O", "O", "O", "O", "Al", "Al", "Al", "Al", "Al", "Al", "O", "O", "O", "O", "O", "O", "Cd", "Cd", "Cd", "Cd", "Cd", "Cd", "Cd", "Cd", "Cd", "Cd", "Cd", "Cd", "Cd", "Cd", "Cd", "Cd", "Cd", "Cd", "Cd", "Cd", "Cd", "Cd", "Cd", "Cd", "Cd", "Cd", "Cd", "Cd", "Cd", "Cd", "Cd", "Cd", "Cd", "Cd", "Cd", "Cd", "Cd", "Cd", "Cd", "Cd"], "positions_angstrom": [[-7.894, 4.013, 5.5], [-3.142, 4.013, 5.5], [-12.646, 4.013, 5.5], [-8.739, 1.453, 5.5], [-3.987, 1.453, 5.5], [-13.491, 1.453, 5.5], [-7.263, 0.559, 5.905], [-2.511, 0.559, 5.905], [-12.015, 0.559, 5.905], [-9.37, 3.12, 5.905], [-4.618, 3.12, 5.905], [-14.122, 3.12, 5.905], [-5.682, 4.595, 6.42], [-0.93, 4.595, 6.42], [-10.434, 4.595, 6.42], [-6.199, 2.035, 6.42], [-1.447, 2.035, 6.42], [-10.951, 2.035, 6.42], [-7.113, 3.477, 7.186], [-2.361, 3.477, 7.186], [-11.865, 3.477, 7.186], [-9.52, 0.916, 7.186], [-4.768, 0.916, 7.186], [-0.016, 0.916, 7.186], [-7.862, 0.176, 7.635], [-3.11, 0.176, 7.635], [-12.614, 0.176, 7.635], [-8.772, 2.736, 7.635], [-4.019, 2.736, 7.635], [-13.524, 2.736, 7.635], [-5.49, 1.002, 8.912], [-0.738, 1.002, 8.912], [-10.242, 1.002, 8.912], [-6.391, 3.562, 8.912], [-1.639, 3.562, 8.912], [-11.143, 3.562, 8.912], [-9.502, 2.791, 9.304], [-4.75, 2.791, 9.304], [-14.254, 2.791, 9.304], [-7.13, 0.23, 9.304], [-2.378, 0.23, 9.304], [-11.882, 0.23, 9.304], [-8.048, 1.672, 9.998], [-3.296, 1.672, 9.998], [-12.8, 1.672, 9.998], [-8.584, 4.233, 9.998], [-3.832, 4.233, 9.998], [-13.336, 4.233, 9.998], [-9.501, 0.554, 10.697], [-4.748, 0.555, 10.699], [-14.257, 0.553, 10.697], [-7.126, 3.114, 10.698], [-2.379, 3.115, 10.698], [-11.883, 3.115, 10.697], [-5.487, 2.344, 11.082], [-0.734, 2.343, 11.077], [-10.239, 2.345, 11.085], [-6.394, 4.904, 11.078], [-1.641, 4.904, 11.08], [-11.144, 4.906, 11.085], [-7.852, 3.177, 12.379], [-3.098, 3.172, 12.374], [-12.606, 3.175, 12.376], [-8.777, 0.615, 12.378], [-4.029, 0.611, 12.374], [-13.532, 0.617, 12.378], [-7.111, 4.988, 12.798], [-2.378, 4.984, 12.805], [-11.882, 4.996, 12.802], [-9.502, 2.435, 12.802], [-4.746, 2.425, 12.807], [-0.014, 2.426, 12.796], [-5.68, 3.868, 13.567], [-0.928, 3.862, 13.557], [-10.433, 3.868, 13.576], [-6.198, 1.303, 13.563], [-1.445, 1.307, 13.562], [-10.95, 1.308, 13.576], [-7.203, 2.78, 14.133], [-2.48, 2.788, 14.148], [-11.975, 2.792, 14.12], [-9.41, 0.23, 14.12], [-4.642, 0.231, 14.149], [-14.18, 0.218, 14.137], [-7.892, 4.476, 14.495], [-3.132, 4.473, 14.496], [-12.648, 4.472, 14.496], [-8.733, 1.912, 14.497], [-3.99, 1.912, 14.495], [-13.492, 1.916, 14.493], [-1.496, 4.709, 16.969], [-0.046, 7.279, 16.803], [-4.341, 4.695, 17.442], [-2.884, 7.255, 17.403], [-7.17, 4.719, 16.83], [-5.753, 7.267, 17.098], [-9.981, 4.688, 17.52], [-8.67, 7.259, 17.01], [-12.82, 4.694, 17.029], [-11.502, 7.246, 17.532], [-2.872, 5.557, 20.091], [-1.46, 8.13, 20.196], [-5.742, 5.569, 20.209], [-4.326, 8.117, 20.098], [-8.568, 5.578, 20.15], [-7.166, 8.133, 20.132], [-11.454, 5.563, 20.188], [-10.008, 8.123, 20.19], [-0.041, 5.572, 20.124], [-12.894, 8.139, 20.158], [-1.46, 4.751, 22.993], [-0.035, 7.311, 22.993], [-4.312, 4.751, 22.993], [-2.886, 7.311, 22.993], [-7.163, 4.751, 22.993], [-5.737, 7.311, 22.993], [-10.014, 4.751, 22.993], [-8.588, 7.311, 22.993], [-12.865, 4.751, 22.993], [-11.44, 7.311, 22.993], [-2.886, 5.604, 25.778], [-1.46, 8.164, 25.778], [-5.737, 5.604, 25.778], [-4.312, 8.164, 25.778], [-8.588, 5.604, 25.778], [-7.163, 8.164, 25.778], [-11.44, 5.604, 25.778], [-10.014, 8.164, 25.778], [-0.035, 5.604, 25.778], [-12.865, 8.164, 25.778]]}, "run_times": ["search of a film's placings with PET-MAD (130 atoms): 125 s on 16 vCPUs (AMD EPYC).", "r²SCAN+rVV10 relaxation of a slab, 5 runs (40 to 130 atoms): 46 to 541 s each on 16 vCPUs (AMD EPYC, Intel Xeon).", "r²SCAN+rVV10 levels of a slab (130 atoms): 83 s on 16 vCPUs (AMD EPYC)."]}